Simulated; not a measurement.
{"material": "amorphous SiO₂/largely crystalline HfO₂ with an oxide layer of 50% B and 50% V", "family": "dipole layers between amorphous silica and largely crystalline hafnia", "design": {"dopant": "B", "codopant": "V", "share": 50}, "added_cations_1e14_per_cm2": {"B": 3.63, "V": 3.63}, "method": "Learned potentials made this structure. NEP89 quenched the two films, and PET-MAD relaxed them, and then, with every mass set to 25 u, melted the middle of the stack at 5000 K, held it at 3200 K for 4.5 ps, cooled it to 1400 K in 9 ps and then to 100 K, and relaxed it. r²SCAN at 500 eV (PAW, Γ point, dipole correction) then relaxed it for up to 12 steps, towards 0.12 eV/Å. Atoms tagged 0 stayed where the potentials put them, and those tagged 2 moved as one body. The undoped stacks' and crystalline oxides' values were calculated beforehand in the DFT code, with the same PAW files. A threshold shift is the vacuum step of a blank, which is the same stack with a layer of HfO₂, less this stack's.", "check_against_measurements": "This method missed its check: for six elements, differences between mean shifts were 0.32 V off, where 0.25 was allowed and predicting no change gives 0.44. That supports a large change's direction, and not its size. The other quantities are unchecked. No measured shift was compared for B. No measured shift was compared for V.", "limits": "There is no silicon channel, gate metal or fixed charge, and the layer was put at the interface by hand. The potentials have no explicit long-range electrostatics. PET-MAD's energies favour large dipoles more than r²SCAN's do, so it probably exaggerates differences between layers. The slab's free faces can set its gap. The melt's height is fixed by an assumed volume for each oxide, which the added thickness mostly repeats.", "note": "This is one small glass. Its step scatters from glass to glass by 0.6 to 1.2 V, depending on the layer, so only the mean of many is a prediction. A state's shares are as the DFT code divides it among the atoms, and another division would give other shares.", "zero_of_the_shifts": "The blank only adds HfO₂ to HfO₂, which should shift nothing, yet its vacuum step lies 0.26 ± 0.05 V from that of the stack with no layer, for an unknown cause. So the zero of these shifts is unsure by about that much, and those from the blank were mostly more negative than the measured ones. This layer's mean shift is negative from the blank and positive from the stack with no layer, so the calculation doesn't show which way it moves a threshold.", "threshold_shift_of_all_cells_V": {"mean": -0.164, "standard_error": 0.074, "cells": 119, "mean_from_the_stack_with_no_layer": 0.111}, "r2SCAN": {"vacuum_step_hafnia_less_silica_eV": -1.769, "slab_gap_eV": 2.249, "highest_filled_state_shares": {"Si": 0.02, "O": 0.95, "Hf": 0.01, "V": 0.01, "B": 0.01}, "lowest_empty_state_shares": {"Si": 0.02, "O": 0.25, "Hf": 0.01, "V": 0.72, "B": 0.0}, "threshold_shift_V": -0.143, "largest_force_left_eV_per_angstrom": 0.063, "dopants": {"B": {"effective_coordination_number": 3.24, "oxygen_bond_angstrom": 1.387, "share_of_its_oxygens_on_Si": 0.55, "share_of_its_oxygens_on_Hf": 0.27}, "V": {"effective_coordination_number": 4.02, "oxygen_bond_angstrom": 1.735, "share_of_its_oxygens_on_Si": 0.35, "share_of_its_oxygens_on_Hf": 0.53}}, "Si_O_Si_bridges": 42, "oxygens_on_one_Si": 12, "O_O_bonds": 0}, "structure_from_the_learned_potentials": {"cell_angstrom": [10.5, 10.5, 29.0], "elements": "Si Si O O O O Si Si O Si Si Si O O Si O O O O O Si Si Si O Si Si O O Si Si O Si O O O O O Si Si O O O O O O O O O O O Si O Si O O O Si O O O Si O O O O O O O O Si Si O O O O O O O O Hf Hf O Hf Hf O O Hf O O Hf Hf O O O Hf O O O O O O O Hf O O Hf Hf Hf Hf O O Hf Hf O O O Hf Hf O O O O O O Hf O O Hf Hf O O O O Hf O O Hf O O O Hf O Hf O O O O O O O O V O B O V V O O O O B B V O B O O", "tags": "010100010111011111010101011000001110111100011011101101011010000110011010122222112222222112211212121211111112222112212221112122121212211111221111111111111111111111111111", "positions_angstrom": [[0.085, 1.847, 6.136], [0.978, 8.013, 9.078], [5.733, 1.923, 8.799], [10.185, 1.868, 11.964], [9.48, 2.924, 5.505], [9.494, 8.159, 6.076], [8.336, 3.964, 6.132], [1.348, 8.969, 12.064], [6.788, 7.422, 5.846], [3.085, 3.161, 11.18], [6.866, 1.634, 9.912], [2.851, 8.687, 14.471], [6.843, 3.628, 5.557], [2.33, 8.153, 13.028], [5.318, 9.282, 10.642], [4.494, 9.983, 16.653], [5.951, 8.174, 11.658], [10.382, 8.668, 12.647], [8.656, 5.58, 6.028], [8.03, 7.718, 13.052], [0.212, 9.227, 6.427], [10.438, 3.353, 11.352], [4.4, 2.756, 8.404], [9.246, 4.292, 11.999], [8.275, 7.118, 6.508], [8.807, 6.926, 9.519], [1.295, 8.631, 10.509], [4.267, 8.167, 5.065], [3.259, 9.254, 5.815], [3.869, 7.798, 8.183], [1.657, 8.867, 5.704], [5.261, 3.991, 5.818], [8.084, 2.115, 13.482], [8.163, 5.518, 9.976], [3.607, 4.962, 14.572], [4.216, 2.88, 5.193], [3.299, 7.376, 15.199], [9.242, 1.078, 12.997], [6.599, 7.056, 12.652], [1.537, 3.658, 11.457], [1.594, 2.156, 5.587], [10.28, 0.24, 5.94], [2.362, 7.375, 8.611], [4.884, 8.312, 9.381], [1.823, 0.02, 12.138], [8.092, 7.309, 8.128], [8.346, 1.539, 9.227], [3.631, 3.48, 9.664], [7.076, 3.074, 10.825], [3.715, 9.208, 7.386], [7.79, 4.538, 11.238], [8.672, 8.166, 10.584], [5.203, 6.975, 5.744], [6.808, 5.522, 12.093], [8.313, 3.641, 7.712], [8.515, 10.308, 12.297], [8.867, 8.719, 12.112], [0.012, 2.103, 7.738], [10.398, 6.813, 9.201], [4.516, 6.73, 7.184], [3.172, 1.799, 5.864], [5.078, 5.465, 5.118], [3.427, 1.845, 7.475], [4.028, 3.758, 12.348], [10.095, 3.48, 9.78], [3.462, 0.288, 5.308], [4.916, 3.97, 7.431], [3.928, 9.818, 11.274], [6.336, 0.124, 10.457], [9.313, 2.744, 8.606], [4.251, 3.627, 13.971], [0.502, 9.185, 8.046], [10.023, 7.758, 18.637], [4.333, 4.234, 22.122], [1.856, 2.478, 23.88], [4.665, 5.983, 23.934], [9.915, 2.476, 23.935], [1.856, 5.981, 23.881], [6.256, 0.757, 14.874], [9.427, 5.816, 18.432], [3.222, 9.48, 22.407], [7.105, 9.482, 23.879], [5.81, 7.729, 23.509], [0.559, 4.226, 23.51], [4.333, 0.731, 22.123], [1.805, 7.731, 21.921], [0.558, 7.727, 23.508], [3.057, 0.75, 18.413], [8.14, 0.83, 18.308], [0.561, 0.727, 23.51], [8.473, 9.479, 22.407], [2.878, 5.68, 16.717], [5.651, 6.035, 20.094], [9.585, 0.728, 22.122], [4.112, 2.585, 18.417], [7.055, 7.727, 21.922], [9.623, 9.155, 16.217], [1.856, 9.479, 23.88], [2.858, 9.462, 20.32], [7.107, 5.982, 23.881], [7.965, 2.617, 16.162], [5.691, 2.31, 19.712], [6.676, 4.305, 19.806], [8.218, 2.469, 20.293], [5.576, 9.722, 19.75], [1.28, 7.79, 19.816], [1.482, 4.118, 19.858], [3.222, 5.983, 22.407], [5.808, 0.73, 23.509], [4.664, 9.48, 23.934], [7.103, 2.479, 23.879], [3.992, 9.346, 18.499], [9.337, 9.62, 18.32], [9.916, 5.977, 23.932], [1.805, 4.23, 21.924], [5.185, 7.702, 18.371], [8.472, 2.477, 22.408], [8.473, 5.978, 22.407], [4.662, 2.483, 23.935], [8.198, 9.447, 20.238], [2.942, 2.536, 20.319], [7.553, 6.587, 17.859], [9.583, 4.226, 22.123], [0.085, 0.722, 17.288], [3.222, 2.482, 22.407], [7.055, 0.729, 21.923], [0.403, 9.759, 19.674], [5.808, 4.231, 23.511], [9.251, 2.503, 18.496], [7.053, 4.231, 21.924], [8.189, 6.026, 20.253], [1.805, 0.732, 21.922], [9.584, 7.729, 22.12], [6.816, 7.685, 19.705], [8.108, 4.138, 18.397], [2.931, 5.824, 20.157], [6.896, 0.692, 19.896], [5.702, 6.873, 13.965], [4.334, 7.732, 22.12], [9.915, 9.477, 23.934], [1.718, 0.759, 19.884], [0.417, 5.865, 19.906], [4.09, 6.043, 18.471], [5.172, 4.338, 18.35], [1.126, 3.79, 15.506], [4.789, 1.957, 16.686], [5.892, 3.592, 14.387], [7.479, 8.837, 17.842], [0.07, 5.977, 16.676], [5.066, 6.151, 16.116], [0.109, 4.05, 18.133], [4.588, 0.701, 15.397], [2.528, 3.857, 18.171], [5.898, 6.879, 15.317], [3.873, 9.947, 14.268], [0.176, 10.329, 15.763], [1.284, 4.754, 16.742], [3.306, 1.568, 11.199], [6.89, 7.677, 15.817], [1.639, 9.499, 15.348], [10.056, 0.665, 14.357], [3.699, 6.02, 15.537], [3.038, 0.313, 11.574], [7.039, 2.356, 14.853], [0.347, 2.277, 19.806], [7.292, 7.701, 17.1], [2.605, 7.818, 18.359], [3.782, 2.105, 14.403]]}, "structure_after_r2SCAN": {"cell_angstrom": [10.5, 10.5, 29.0], "elements": "Si Si O O O O Si Si O Si Si Si O O Si O O O O O Si Si Si O Si Si O O Si Si O Si O O O O O Si Si O O O O O O O O O O O Si O Si O O O Si O O O Si O O O O O O O O Si Si O O O O O O O O Hf Hf O Hf Hf O O Hf O O Hf Hf O O O Hf O O O O O O O Hf O O Hf Hf Hf Hf O O Hf Hf O O O Hf Hf O O O O O O Hf O O Hf Hf O O O O Hf O O Hf O O O Hf O Hf O O O O O O O O V O B O V V O O O O B B V O B O O", "tags": "010100010111011111010101011000001110111100011011101101011010000110011010122222112222222112211212121211111112222112212221112122121212211111221111111111111111111111111111", "positions_angstrom": [[0.085, 1.847, 6.136], [0.962, 7.991, 9.054], [5.733, 1.923, 8.799], [10.15, 1.77, 12.036], [9.48, 2.924, 5.505], [9.494, 8.159, 6.076], [8.336, 3.964, 6.132], [1.3, 8.818, 12.073], [6.788, 7.422, 5.846], [3.027, 2.998, 11.138], [6.87, 1.6, 9.896], [2.679, 8.28, 14.466], [6.843, 3.628, 5.557], [2.278, 7.898, 12.941], [5.312, 9.258, 10.652], [4.384, 9.654, 16.759], [5.958, 8.126, 11.632], [10.347, 8.495, 12.686], [8.656, 5.58, 6.028], [7.949, 7.616, 13.095], [0.212, 9.227, 6.427], [10.417, 3.252, 11.406], [4.4, 2.756, 8.404], [9.227, 4.204, 12.036], [8.275, 7.118, 6.508], [8.813, 6.848, 9.495], [1.215, 8.605, 10.5], [4.267, 8.167, 5.065], [3.259, 9.254, 5.815], [3.869, 7.798, 8.183], [1.657, 8.867, 5.704], [5.261, 3.991, 5.818], [8.014, 1.876, 13.541], [8.206, 5.425, 9.951], [3.437, 4.496, 14.542], [4.216, 2.88, 5.193], [2.994, 6.898, 15.125], [9.221, 0.907, 13.02], [6.528, 6.97, 12.623], [1.517, 3.557, 11.505], [1.594, 2.156, 5.587], [10.28, 0.24, 5.94], [2.362, 7.375, 8.611], [4.863, 8.309, 9.387], [1.811, -0.151, 12.247], [8.092, 7.309, 8.128], [8.339, 1.52, 9.192], [3.618, 3.437, 9.673], [7.088, 3.01, 10.837], [3.715, 9.208, 7.386], [7.8, 4.471, 11.224], [8.663, 8.025, 10.616], [5.203, 6.975, 5.744], [6.802, 5.458, 12.044], [8.313, 3.641, 7.712], [8.516, 10.164, 12.264], [8.833, 8.566, 12.14], [0.012, 2.103, 7.738], [10.4, 6.768, 9.145], [4.516, 6.73, 7.184], [3.172, 1.799, 5.864], [5.078, 5.465, 5.118], [3.427, 1.845, 7.475], [4.057, 3.399, 12.321], [10.086, 3.4, 9.832], [3.462, 0.288, 5.308], [4.916, 3.97, 7.431], [3.946, 9.765, 11.361], [6.322, 0.098, 10.447], [9.313, 2.744, 8.606], [4.183, 3.217, 13.944], [0.502, 9.185, 8.046], [9.685, 7.318, 18.597], [3.914, 3.785, 22.115], [1.437, 2.029, 23.872], [4.246, 5.534, 23.926], [9.496, 2.027, 23.927], [1.437, 5.532, 23.873], [6.167, 0.507, 15.046], [9.089, 5.388, 18.37], [2.803, 9.031, 22.4], [6.686, 9.033, 23.871], [5.391, 7.28, 23.501], [0.14, 3.776, 23.502], [3.914, 0.282, 22.116], [1.386, 7.282, 21.914], [0.139, 7.278, 23.501], [2.694, 0.302, 18.417], [7.839, 0.376, 18.301], [0.142, 0.277, 23.502], [8.054, 9.03, 22.399], [2.697, 5.218, 16.685], [5.274, 5.6, 20.092], [9.166, 0.279, 22.114], [3.714, 2.16, 18.448], [6.636, 7.278, 21.914], [9.33, 8.764, 16.134], [1.437, 9.03, 23.872], [2.481, 9.013, 20.309], [6.688, 5.533, 23.874], [7.942, 2.252, 16.265], [5.314, 1.829, 19.666], [6.3, 3.857, 19.802], [7.818, 2.037, 20.27], [5.22, 9.277, 19.752], [0.923, 7.335, 19.804], [1.044, 3.653, 19.856], [2.802, 5.534, 22.4], [5.389, 0.28, 23.502], [4.245, 9.03, 23.926], [6.684, 2.03, 23.871], [3.668, 8.916, 18.496], [9.022, 9.179, 18.263], [9.497, 5.528, 23.924], [1.386, 3.781, 21.916], [4.836, 7.254, 18.35], [8.053, 2.027, 22.4], [8.053, 5.528, 22.399], [4.243, 2.034, 23.928], [7.827, 8.997, 20.234], [2.532, 2.093, 20.308], [7.227, 6.16, 17.805], [9.164, 3.776, 22.116], [-0.115, 0.208, 17.284], [2.803, 2.033, 22.399], [6.636, 0.28, 21.915], [0.024, 9.298, 19.682], [5.388, 3.782, 23.503], [8.85, 2.11, 18.417], [6.633, 3.782, 21.916], [7.805, 5.603, 20.237], [1.386, 0.283, 21.915], [9.164, 7.279, 22.112], [6.471, 7.241, 19.688], [7.729, 3.741, 18.41], [2.522, 5.429, 20.195], [6.562, 0.235, 19.881], [5.512, 6.712, 13.844], [3.915, 7.282, 22.113], [9.496, 9.028, 23.926], [1.328, 0.298, 19.866], [0.018, 5.409, 19.894], [3.716, 5.616, 18.543], [4.793, 3.9, 18.373], [0.898, 3.405, 15.494], [4.29, 1.613, 16.659], [5.801, 3.232, 14.48], [7.16, 8.408, 17.843], [-0.162, 5.58, 16.686], [4.875, 5.8, 15.963], [-0.252, 3.613, 18.067], [4.434, 0.33, 15.438], [2.167, 3.507, 18.212], [5.679, 6.578, 15.196], [3.753, 9.516, 14.396], [-0.033, 9.892, 15.738], [1.052, 4.359, 16.737], [3.051, 1.399, 10.99], [6.672, 7.328, 15.768], [1.441, 9.058, 15.338], [9.989, 0.4, 14.382], [3.51, 5.584, 15.481], [2.96, 0.186, 11.565], [6.991, 2.041, 14.925], [-0.039, 1.824, 19.747], [6.997, 7.291, 17.067], [2.252, 7.373, 18.351], [3.755, 1.662, 14.264]]}, "run_times": ["melt and quench of 2 cells with the learned potential PET-MAD, 64 runs (168 atoms): 3,073 to 8,856 s each on 4 vCPUs (AMD EPYC, Intel Xeon).", "r²SCAN relaxation, 128 runs (168 atoms): 133 to 904 s each on 16 vCPUs (AMD EPYC, Intel Xeon).", "HSE06 single point, 4 runs (168 atoms): 426 to 1,150 s each on 16 vCPUs (AMD EPYC, Intel Xeon)."]}